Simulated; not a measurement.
{"formula": "RbZnNpTe3", "space_group": "Cmcm", "property": "relaxed structure and formation energy", "method": {"name": "r²SCAN+rVV10", "program": "dft", "known_error": "On compounds of Pa to Cm in our tests, with or without rVV10, it missed over 50 measured formation enthalpies by 0.07 to 0.08 eV per atom and 147 volumes by 2.2% on average."}, "notes": ["A learned potential took the relaxation's first steps, and DFT finished it. No distortion of lower symmetry was looked for, except any that an order of spins or orbitals brings, so the crystal may be unstable against one.", "The values with spin–orbit coupling rest on a further run, with no atom moved and the spins started along c. All the others leave it out. With Pa to Cm we haven't tested the coupling's effect on the formation energy against measurement, and it can differ much between functionals and between programs.", "The hull is built from a list of measured and predicted phases of these elements, in the same method. Most of those were relaxed by a learned potential and then loosely by DFT, which in a few left the potential's cell as it was.", "In our tests the cohesive energies of Th to Cm missed by up to 1 eV per atom.", "A label such as Te1 counts that element's sites, in the structure's order.", "The formation energy is relative to bcc Rb, hcp Zn, α-Np and trigonal Te.", "Our list of phases has no other structure of this formula, so none was compared.", "A partly filled 5f shell has several states in r²SCAN, and a calculation can end in one that is up to 0.1 eV per atom above the lowest, with another gap and another ranking of the magnetic orders.", "The moments on neptunium are the spins alone, without the orbital moment, which opposes the spin and is usually as large or larger. The real moments on neptunium, and their order, may be quite different, or they may vanish.", "Neptunium has no stable isotope, so this crystal is radioactive.", "With moments on an open 5f shell, the gap in r²SCAN+rVV10 was typically one to two thirds of HSE06's in our tests, both without spin–orbit coupling, which may narrow them.", "With spin–orbit coupling a gap in r²SCAN+rVV10 is usually too narrow, so it needn't be nearer the real one than the gap without.", "r²SCAN+rVV10 can choose the wrong magnetic order, or give one to a crystal that really has none."], "caution": "Some of these results are doubtful; see the notes after them.", "values": {"formation_energy_eV_per_atom": -1.129, "energy_above_hull_meV_per_atom": 4, "cohesive_energy_eV_per_atom": 3.62, "band_gap_eV": 0.8, "gap_is_direct": false, "least_direct_gap_eV": 0.82, "density_g_per_cm3": 6.08, "volume_Å3_per_atom": 35.07, "magnetic_order": "ferromagnetic", "kind_of_order_is_decided_in_this_method": false, "net_moment_μB_per_formula_unit": 4.0, "formation_energy_with_spin_orbit_eV_per_atom": -1.087, "band_gap_with_spin_orbit_eV": 0.62, "dimensions_of_bonding": 3, "is_polar": false, "nearest_neighbours_Å": {"Zn–Te": 2.64, "Np–Te": 3.14, "Rb–Te": 3.65}, "neighbours": {"Rb": "8 Te (2 at 3.65, 4 at 3.69 and 2 at 4.16 Å) and 2 Zn at 4.07 Å", "Zn": "4 Te (2 at 2.64 and 2 at 2.78 Å) [ZnTe₄ tetrahedron, angles 107 to 113°]", "Np": "6 Te (2 at 3.14 and 4 at 3.15 Å) [NpTe₆ octahedron]", "Te1": "2 Zn at 2.78 Å (107° apart), 2 Np at 3.14 Å and 2 Rb at 3.65 Å", "Te2": "1 Zn at 2.64 Å, 2 Np at 3.15 Å and 3 Rb (2 at 3.69 and 1 at 4.16 Å)"}, "shortest_distances_of_other_pairs_Å": {"Zn–Np": 3.77}, "lowest_mixture_of_other_formulas": [{"formula": "RbNpTe2", "space_group": "R-3m", "share_of_atoms": 0.667, "formation_energy_eV_per_atom": -1.432, "structure_is_from": "Alexandria"}, {"formula": "ZnTe", "space_group": "F-43m", "share_of_atoms": 0.333, "formation_energy_eV_per_atom": -0.534, "structure_is_from": "the Materials Project"}], "energy_above_that_mixture_meV_per_atom": 4}, "structure": {"cell": {"a": 4.466, "b": 15.872, "c": 11.874}, "sites": [["Rb", "4c", 0, 0.2539, 0.25], ["Zn", "4c", 0, 0.5397, 0.25], ["Np", "4a", 0, 0, 0], ["Te", "4c", 0, 0.9357, 0.25], ["Te", "8f", 0, 0.3687, 0.5649]], "relaxed_in": "r²SCAN+rVV10", "before_relaxation": {"source": "a calculated one from the Alexandria database", "space_group": "Cmcm", "cell": {"a": 4.465, "b": 16.595, "c": 11.812}, "sites": [["Rb", "4c", 0, 0.2505, 0.25], ["Zn", "4c", 0, 0.5338, 0.25], ["Np", "4a", 0, 0, 0], ["Te", "4c", 0, 0.9341, 0.25], ["Te", "8f", 0, 0.3753, 0.5639]]}}, "notes_on_the_results": {"notes": ["Through its 4 Te, Zn shares edges with 4 Np, and corners with 2 Zn (Zn–Te–Zn 107°). Through its 6 Te, Np shares edges with 4 Zn and 2 Np, and corners with 2 Np (Np–Te–Np 142°). That count leaves out Rb.", "The magnetic order is undecided, since the lowest states are too close to rank with confidence.", "The gap depends on the order: in r²SCAN+rVV10 and on the same k-points, another state, with opposed spins and no net moment, has a gap that is 0.06 eV wider.", "The band gap is indirect, from Γ to the zone-boundary point k = (0, 1, 0). Both edges of the gap belong to the majority spin. The least direct gap within one spin lies at Γ. Here k is in the reciprocal axes of the conventional cell.", "Spin–orbit coupling changes the gap by at most a third, and on average narrows the direct gaps by under a third of the least one, so the bands are taken not to be inverted by it.", "A run with spin–orbit coupling can settle in several states, so it was started both afresh and from the saved density of a run without the coupling. The start from the density gives the values with the coupling, since it ended 195 meV per Np atom below the fresh start, which had a gap of 0.14 eV. These starts can't rule out a still lower state. Each run that read the density was on the DFT code, and its time includes a repeat of the run that saved it."]}, "run_times": {"relaxation_and_ground_state": ["The learned potential PET-OMat, first guess at the structure, which DFT may not use (12 atoms): 8 s on 4 vCPUs (AMD EPYC).", "r²SCAN+rVV10 single point, 3 runs (12 atoms, spin-polarised): from 32 s (48 k-points, light settings) to 3.9 min (24 k-points) on 4 vCPUs, summing to 5.0 min.", "r²SCAN+rVV10 single point, 9 runs (spin-polarised): from 16 s to 3.3 min (both of those: 24 atoms, 24 k-points, light settings) on 16 vCPUs, summing to 11 min.", "r²SCAN+rVV10 relaxation, 3 runs (spin-polarised): from 2.3 min (12 atoms, 120 k-points, 2 steps) to 4.7 min (12 atoms, 81 k-points, 10 steps) on 16 vCPUs (Intel Xeon), summing to 11 min.", "r²SCAN+rVV10 single point with band energies, 3 runs (12 atoms, spin-polarised): from 60 s (120 k-points, bands at 82 k-points) to 93 s (48 k-points, bands at 12 k-points) on 16 vCPUs, summing to 3.8 min.", "r²SCAN+rVV10+SOC single point with band energies, 2 runs (12 atoms, 48 k-points): 6.1 min (with a search for the band edges over many further k-points) and 6.8 min (bands at 12 k-points) on 16 vCPUs.", "r²SCAN+rVV10+SOC single point with band energies, 2 runs (12 atoms, 48 k-points): 19 min (bands at 12 k-points) and 41 min (with a search for the band edges over many further k-points) on 4 vCPUs (Intel Xeon).", "Together these used 15 vCPU-hours."]}}